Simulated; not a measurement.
{"formula": "BaZnBiAs", "space_group": "I4/mmm", "property": "plasma frequency and Fermi velocity", "method": {"name": "r²SCAN+rVV10", "program": "The DFT code and BoltzTraP2 26.3.1", "known_error": "In our tests on 28 metals, its plasma frequencies missed the measured ones by 13% in the median and were mostly too high, most of all in the magnets Fe and FeSn, at 1.7 and 2.6 times the measured."}, "notes": ["BoltzTraP2 interpolated the bands from 13107 irreducible k-points. The sums over the Fermi surface are at 300 K, without spin–orbit coupling. The plasma frequency is Drude's, unscreened. All electrons are taken to have one mean free path λ, which isn't calculated. Correlations that make electrons heavier are left out."], "structure": {"cell": {"a": 4.418, "c": 23.024}, "sites": [["Ba", "4e", 0, 0, 0.1262], ["Zn", "4d", 0, 0.5, 0.25], ["Bi", "4c", 0, 0.5, 0], ["As", "4e", 0, 0, 0.3103]], "relaxed_in": "r²SCAN+rVV10", "starting_structure": "a calculated one, made by putting other elements into a structure from the Materials Project or the Crystallography Open Database and relaxing it with the learned potential PET-OMat"}, "values": {"plasma_frequency_eV": 3.85, "rms_fermi_velocity_1e5_m_per_s": 11.3, "resistivity_times_mean_free_path_1e-16_ohm_m2": 45.7, "lowest_plasma_frequency_eV": 1.11, "highest_plasma_frequency_eV": 4.65, "resistivity_times_mean_free_path_along_best_axis_1e-16_ohm_m2": 33.9, "resistivity_times_mean_free_path_along_worst_axis_1e-16_ohm_m2": 150}, "ground_state": {"method": "r²SCAN+rVV10", "program": "dft", "energy_above_hull_meV_per_atom": 41, "magnetic_order": "none"}, "notes_on_the_results": {"notes": ["The plasma frequency is 4.65 eV in the ab plane and 1.11 along c, with a root mean square of 3.85. On their own k-mesh, these sums have 0.13 states per eV and atom at the Fermi level.", "The resistivity times λ is 33.9 × 10⁻¹⁶ Ω m² in the ab plane and 150 along c, with a harmonic mean of 45.7.", "The remaining notes are on the crystal's structure and ground state.", "Spin–orbit coupling takes the ground state's density of states at the Fermi level from 0.12 to 0.17 per eV per atom."]}, "run_times": {"this_property": ["r²SCAN+rVV10 single point with band energies (8 atoms, 243 k-points, bands at 45 k-points): 11 s on 4 vCPUs (AMD EPYC).", "r²SCAN+rVV10 single point with band energies, 17 runs (8 atoms, 243 k-points): from 9 s (bands at 108 k-points) to 51 s (bands at 2,622 k-points) on 16 vCPUs (AMD EPYC), summing to 7.7 min.", "BoltzTraP2, band interpolation and Boltzmann transport, 5 runs (8 atoms): from 4 s (3 bands, 244 irreducible k-points) to 34 s (4 bands, 1,624 irreducible k-points) on 4 vCPUs (AMD EPYC), summing to 64 s.", "BoltzTraP2, band interpolation and Boltzmann transport, 2 runs (8 atoms, 4 bands): 2.2 min (4,645 irreducible k-points) and 14 min (13,107 irreducible k-points) on 32 vCPUs (AMD EPYC).", "Together these used 11 vCPU-hours."]}}